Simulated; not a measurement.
{"formula": "ZnSn2Se4", "space_group": "C2", "property": "infrared spectrum", "method": {"name": "r²SCAN+rVV10, from the harmonic vibrations at Γ and the Born charges, with the response to a field in r²SCAN", "program": "dft", "known_error": "In our tests of r²SCAN on 200 measured infrared and Raman lines of 41 crystals, half of the frequencies were within 1.6% and nine in ten within 7%, soft ones worst, but no intensity was compared with a measurement."}, "notes": ["By symmetry, the optical modes are 8A + 10B, seen in both Raman and infrared spectra.", "Only a few kinds of bond are examined in naming a mode's motion, so it may also stretch others.", "The lines are at their harmonic, transverse frequencies. Stability away from Γ wasn't calculated. Intensities are areas, averaged over directions and for a mole of the formula as it's written. A relative one has the largest as 100. Brackets give the direction of the field that is absorbed. Only the main shares of the kinetic energy are given.", "The values leave out spin–orbit coupling."], "caution": "Some of these results are doubtful; see the notes after them.", "structure": {"cell": {"a": 8.092, "b": 9.977, "c": 6.256, "beta": 127.75}, "sites": [["Zn", "2a", 0, 0, 0], ["Sn", "2b", 0, 0.2877, 0.5], ["Sn", "2b", 0, 0.749, 0.5], ["Se", "4c", 0.2312, 0.8726, 0.9487], ["Se", "4c", 0.2304, 0.0944, 0.4684]], "relaxed_in": "r²SCAN+rVV10", "starting_structure": "a calculated one from the Alexandria database"}, "values": {"infrared_active_lines": 18, "strongest_line_cm-1": null}, "ground_state": {"method": "r²SCAN+rVV10", "program": "dft", "energy_above_hull_meV_per_atom": 112, "magnetic_order": "none"}, "notes_on_the_results": {"notes": ["In r²SCAN+rVV10 the gap is only 0.26 eV, under the 0.3 eV that we ask of an infrared spectrum. So the spectrum's numbers are only as calculated, and none but the number of lines counts as a value.", "The second strongest line, at 114 cm⁻¹, is 85% as strong as the strongest, so a small error could make them change places.", "The Born charges, as means over directions and each element's atoms, are 2.02 for Zn, 3.45 for Sn and −2.23 for Se. A line's dipole needn't follow from the mean Born charges, since their principal values run from 2.40 to 5.37 for Sn and from −4.75 to −0.85 for Se.", "The remaining notes are on the crystal's structure and ground state.", "In r²SCAN+rVV10, a gap as narrow as this crystal's is often half the real one, or less."]}, "run_times": {"this_property": ["r²SCAN+rVV10 finite-difference Γ-point phonons with their ground state (7 atoms, 5×5×5 k-mesh): 55 s on 16 vCPUs (AMD EPYC).", "r²SCAN DFPT permittivity and Born charges with their ground state (7 atoms, 5×5×5 k-mesh, 432-point k-mesh for the density and further k-points of its own for the field's response): 5.1 min on 16 vCPUs (Intel Xeon).", "Together these used 97 vCPU-minutes."]}}